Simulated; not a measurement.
{"step": "CH3O* → CH3* + O*", "face": "Ir(111)", "about": "Part of a network of reactions for the thermal atomic layer deposition of Ir on itself. The slab was cut from the crystal at rev-vdW-DF2's lattice (a = 3.859 Å), and is 11.1 Å thick, with its lowest 67% of atoms held. In rev-vdW-DF2's tests of this slab with Cl, CO and an adatom, a finer k-mesh than the energies' moved an energy of adsorption by up to 0.02 eV (1.0%), a wider cell (where the site was the same) by 0.05 eV (2.3%), and more held layers by 0.06 eV (2.9%), where the percentages are of those energies' mean size.", "method": "Plane-wave PAW DFT in our DFT code. rev-vdW-DF2 made the structures and vibrations, from starts that learned potentials proposed, and r²SCAN+rVV10, optB88-vdW and RPBE are single points on those structures. optB88-vdW is close kin to rev-vdW-DF2, so their agreement shows little, and RPBE has no dispersion, so it binds large fragments too weakly. A star marks what is adsorbed. Each fragment is alone in its cell on a clean face, where a film that grows is crowded and rough. Energies are electronic, with no zero-point energy unless they say so. The slab is Ir96, with its lowest 64 atoms held, in a cell of 1.03 nm² by 27.5 Å, with a dipole correction. Its k-mesh is 2×2 shifted for structures and 3×3 shifted for energies, which are extrapolated from a Gaussian smearing of 0.2 eV. Each energy had a search for lower electronic states. rev-vdW-DF2's also tested for a magnet, and the other methods have spin only where it found one. Wavenumbers are with the slab held still, so by the reduced mass the stretch of a bond to one of its atoms is too low, by up to about half where that atom is much the lighter. Reactants and products are each at their lowest found, and apart, from runs that aren't among those timed here. Atoms count as bonded within 1.22 times the sum of their covalent radii plus 0.1 Å, and hollows of different stacking aren't told apart.", "search": "The learned potential PET-MAD began 18 scans and 40 guesses with the bonds half made, and refined the lowest, which it also tried at 24 other places. DFT tried 2 of the lowest paths, and a lower one may exist. Moves between sites and conformers are taken to be faster than the step. One calculator jumped between all these structures, which is the likely cause of any warning on its trajectory's energy.", "known_errors": ["Against 15 barriers of small molecules on Ru, Rh, Ir and NiAl, derived from measurements (three are those of functionals that match molecular beams, one of them RPBE), the mean absolute error was 0.41 eV (46% of the mean size) in rev-vdW-DF2, 0.50 (55%) in r²SCAN+rVV10, 0.35 (39%) in optB88-vdW and 0.16 (18%) in RPBE. On average rev-vdW-DF2 put the 7 from the gas 0.56 eV (77%) too low, the 5 splittings on the surface 0.29 eV (31%) too low and the 3 recombinations 0.28 eV (22%) too high. In rev-vdW-DF2, 29 differences between them of over 0.2 eV (0.87 on average) were 58% off, and 86% had the right sign. So rev-vdW-DF2 missed our pass mark (0.2 eV and 25%, with differences under 50% off and 85% right in sign). RPBE met it. Trends between faces are barely tested. No measured case had a halogen, a precursor or a large ligand, or was on Mo or a silicide.", "A random 162 steps were searched again on PET-MAD alone, about three times as hard and from another seed. In rev-vdW-DF2 its top was over 0.1 eV lower (about 14% of a typical barrier) in 24, and that much higher in 11. Only 10 of the lower ones were converged saddles that lead to the products, and those were at most 0.5 eV lower.", "As a test of the program alone, VASP made r²SCAN+rVV10 single points on the same structures for 1099 steps of smaller fragments without spin. Its barriers differed from our DFT code's by a mean 0.004 eV (0.6% of their mean size), and by at most 0.03."], "outcome": "The top is a saddle that was converged on DFT's forces, with a negative curvature along its mode. DFT relaxations from its two sides gave the structures before and after it. Those could stop at 0.05 eV/Å, so either may be a shelf and no true minimum.", "top_above_the_reactants_eV": {"rev-vdW-DF2": 1.37, "r²SCAN+rVV10": 1.48, "optB88-vdW": 1.37, "RPBE": 1.41, "range": "0.11 eV, 8% of their mean size (0.11 eV without RPBE)"}, "reaction_energy_eV": {"rev-vdW-DF2": -0.45, "r²SCAN+rVV10": -0.48, "optB88-vdW": -0.45, "RPBE": -0.45, "range": "0.03 eV, 7% of their mean size (0.03 eV without RPBE)", "signs": "agree"}, "rates": {"about": "By transition-state theory, at kT/h over the highest in free energy of the top and the two sides, with no tunnelling, diffusion or count of equivalent paths. Where two fragments meet, a constant is per site, and is to be multiplied by both coverages. The adsorbate's atoms vibrate harmonically on a rigid slab, with imaginary modes and those under 50 cm⁻¹ raised to that, which understates the entropy of what is loosely bound.", "°C": [200, 300, 400], "forward": {"rev-vdW-DF2_zero_point_change_to_the_top_eV": -0.1, "rev-vdW-DF2_prefactor_over_the_top_at_300_°C_per_s": "5.4e+12", "log10_rate_constant_per_s": {"rev-vdW-DF2": [-0.9, 1.5, 3.3], "r²SCAN+rVV10": [-2.0, 0.6, 2.5], "optB88-vdW": [-0.9, 1.6, 3.3], "RPBE": [-1.3, 1.2, 3.0], "range": [1.1, 1.0, 0.8], "range_without_RPBE": [1.1, 1.0, 0.8]}}, "backward": {"rev-vdW-DF2_zero_point_change_to_the_top_eV": -0.01, "rev-vdW-DF2_prefactor_over_the_top_at_300_°C_per_s": "3.1e+12", "log10_rate_constant_per_s": {"rev-vdW-DF2": [-6.7, -3.4, -1.0], "r²SCAN+rVV10": [-8.2, -4.6, -2.0], "optB88-vdW": [-6.8, -3.4, -1.0], "RPBE": [-7.2, -3.8, -1.3], "range": [1.5, 1.2, 1.0], "range_without_RPBE": [1.5, 1.2, 1.0]}}}, "in_rev-vdW-DF2": {"apart": {"CH3O*": "O to 3 Ir", "CH3*": "C to 1 Ir", "O*": "O to 3 Ir"}, "along_the_path": {"before": {"eV_against_the_top_on_the_structures_mesh": -1.27, "parting_C1–O5_Å": 1.45, "bonded": "O to 3 Ir"}, "top": {"eV_against_the_top_on_the_structures_mesh": 0.0, "parting_C1–O5_Å": 1.88, "bonded": "O to 3 Ir"}, "after": {"eV_against_the_top_on_the_structures_mesh": -1.58, "parting_C1–O5_Å": 2.62, "bonded": "C to 1 Ir; O to 3 Ir"}}, "at_the_top": {"bonds_to_the_slab_Å": {"O5–Ir(s)": [2.1, 2.1, 2.12]}, "own_bonds_Å": {"C1–H2": 1.09, "C1–H3": 1.09, "C1–H4": 1.09}, "bader_charge_e": -0.47, "bader_charges_e": {"C1": 0.06, "H2": 0.08, "H3": 0.08, "H4": 0.08, "O5": -0.77}, "work_function_eV": {"clean": 5.75, "with_it": 5.09}, "d_band_centre_of_the_bonded_atoms_when_clean_eV": -2.13, "largest_move_of_a_slab_atom_Å": 0.12, "wavenumbers_cm-1": "588i 94 164 207 238 341 365 731 861 1131 1366 1376 2976 3103 3161", "structure_Å": "C1 0.00 0.00 2.68; H2 0.93 0.37 3.11; H3 -0.93 0.37 3.11; H4 0.00 -1.08 2.48; O5 0.00 1.39 1.40; Ir(s) -1.42 2.14 0.05; Ir(s) 0.01 -0.30 0.11; Ir(s) 1.42 2.14 0.04"}}, "run_times": ["a search for a fragment's poses with the learned potential PET-MAD (101 atoms): 302 s on 16 vCPUs (AMD EPYC).", "a search for a step's saddles with the learned potential PET-MAD (101 atoms): 1,777 s on 16 vCPUs (AMD EPYC).", "rev-vdW-DF2 search for a saddle and its ends in our DFT code, with the learned potential PET-MAD choosing the steps (101 atoms): 663 s on 16 vCPUs (AMD EPYC).", "rev-vdW-DF2 relaxation of a slab in our DFT code (96 atoms): 58 s on 16 vCPUs (AMD EPYC).", "rev-vdW-DF2 single point on a slab in our DFT code, with a search for lower electronic states, 3 runs (96 to 101 atoms): 30 to 457 s each on 16 vCPUs (AMD EPYC).", "r²SCAN+rVV10 single point on a slab in our DFT code, with a search for lower electronic states, 2 runs (96 to 101 atoms): 206 to 217 s each on 16 vCPUs (AMD EPYC).", "optB88-vdW single point on a slab in our DFT code, with a search for lower electronic states, 2 runs (96 to 101 atoms): 52 to 58 s each on 16 vCPUs (AMD EPYC).", "RPBE single point on a slab in our DFT code, with a search for lower electronic states, 2 runs (96 to 101 atoms): 39 to 61 s each on 16 vCPUs (AMD EPYC).", "rev-vdW-DF2 force constants of an adsorbate by finite differences in our DFT code (101 atoms): 596 s on 16 vCPUs (AMD EPYC)."]}